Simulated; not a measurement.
{"formula": "CsCuZrS3", "space_group": "Cmcm", "property": "an insulator's quasiparticle gap, as photoemission measures it", "method": {"name": "G₀W₀, starting from the crystal as relaxed in r²SCAN", "program": "dft", "settings": {"start": "PBE"}, "as_run": ["G₀W₀ from PBE, by the DFT code, on the structure that r²SCAN relaxed in the DFT code, with the screening's full dependence on frequency and without spin–orbit coupling or phonons."], "by_quantity": ["band gap, least direct gap: G₀W₀ from PBE"], "in_general": "One step of many-body perturbation theory corrects a starting functional's band edges for screened exchange and correlation. Excitons, phonons and spin–orbit coupling, which usually lower absorption edges, are left out. Started from r²SCAN it averaged 0.1 eV above 24 simple solids' measured gaps, and started from HSE06 0.3, scattering by 0.2. Those tests extrapolated the basis, where this calculation takes the DFT code's correction for it, and their errors needn't hold where compact d or f levels form a band edge. The DFT code calculates the quasiparticle levels. Our own scripts extrapolate them in k-points, apply the DFT code's correction for the incomplete basis, interpolate the corrections onto the crystal's denser bands, and for heavy atoms may estimate spin–orbit coupling from its effect in r²SCAN.", "caveats": ["One step of GW depends on its start. From PBE it usually leaves gaps too narrow, most with shallow filled d levels, or where it more than doubles PBE's gap."]}, "notes": ["G₀W₀ from PBE, by the DFT code, on the structure that r²SCAN relaxed in the DFT code, with the screening's full dependence on frequency and without spin–orbit coupling or phonons."], "caution": "Some of these results are doubtful; see the notes after them.", "values": {"band_gap_by_G₀W₀_from_PBE_in_eV": 1.76, "least_direct_gap_by_G₀W₀_from_PBE_in_eV": 1.77, "excess_of_the_least_direct_gap_over_the_band_gap_by_G₀W₀_from_PBE_in_eV": 0.01}, "structure": {"cell": {"a": 3.786, "b": 15.514, "c": 9.86}, "sites": [["Cs", "4c", 0, 0.258, 0.25], ["Cu", "4c", 0, 0.5338, 0.25], ["Zr", "4a", 0, 0, 0], ["S", "4c", 0, 0.9459, 0.25], ["S", "8f", 0, 0.3901, 0.5521]], "relaxed_in": "r²SCAN", "starting_structure": "a calculated one from the Alexandria database"}, "notes_on_the_results": {"notes": ["Band gap by G₀W₀: 1.76 eV, indirect, from Γ to the zone-boundary point k = (0, 1, 0). The least direct gap is 1.77 eV, at Γ. Other k-points, in another valley or along a flat band, lie so near an edge in energy that whether the gap is direct is too close to tell. Taken at face value, the valence band is 0.03 eV lower at the zone-boundary point k = (0, 1, 0) than at Γ, and the conduction band is 0.01 eV higher at Γ than at the zone-boundary point k = (0, 1, 0). In r²SCAN the conduction-band bottom is at Γ, where G₀W₀'s band is too near its own bottom to tell which is lower. Here k is in the reciprocal axes of the conventional cell.", "In PBE, G₀W₀'s two edge states lie 0.68 eV apart. With bare exact exchange in place of PBE's exchange and correlation they would lie 9.4 eV apart, so screening takes back 7.7 eV. The quasiparticles' weights Z are 0.70 at the top and 0.73 at the bottom.", "Convergence: 60 k-points, with the screening and the empty bands cut off at 100 eV, give an unconverged 1.44 eV between the final edge states. Extrapolating the mesh, from 24 and 60 points, changes that by +0.01 eV. The DFT code's own correction for the incomplete basis, taken from two further runs on that finer mesh, one without it and one with it and with the program's own choice of bands and screening cutoff, changes those states' separation by +0.31 eV. The numerical error is about ±0.25 eV, mostly from the basis. That error's share from the basis isn't measured for this crystal, but is taken as 40% of the correction, and at least 0.25 eV.", "The compact d levels of Cu converge very slowly with the basis in GW, so where they form a band edge, the gap rests on the DFT code's correction for that basis, and may be off by a few tenths of an eV. Spin–orbit coupling changes r²SCAN's gap by under 0.02 eV."], "on_the_method": {"caveats": ["The compact d levels of Cu converge very slowly with the basis in GW, so where they form a band edge, the gap rests on the DFT code's correction for that basis, and may be off by a few tenths of an eV.", "The numerical error is about ±0.25 eV, mostly from the basis. That error's share from the basis isn't measured for this crystal, but is taken as 40% of the correction, and at least 0.25 eV."], "uncertainty_of_the_calculation": {"band gap": "0.25 eV"}}}, "run_times": {"this_calculation": ["G₀W₀@PBE quasiparticle energies with their ground state, 2 runs (12 atoms, 716 bands, 100 eV screening cutoff): 4.5 min (24 k-points) and 38 min (60 k-points) on 16 vCPUs.", "G₀W₀@PBE quasiparticle energies without the basis correction, with their ground state (12 atoms, 60 k-points, 716 bands, 100 eV screening cutoff): 2.2 min on 16 vCPUs (Intel Xeon).", "G₀W₀@PBE quasiparticle energies with the basis correction, with their ground state (12 atoms, 60 k-points, 419 bands, 100 eV screening cutoff): 2.2 min on 16 vCPUs (Intel Xeon).", "r²SCAN single point with band energies (12 atoms, 80 k-points, bands at 21 k-points): 10 s on 4 vCPUs (AMD EPYC).", "r²SCAN+SOC single point with band energies (12 atoms, 81 k-points, with a search for the band edges over many further k-points): 19 s on 16 vCPUs (Intel Xeon).", "Together these used 13 vCPU-hours."]}}